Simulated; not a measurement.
{"formula": "K2UPuN4", "space_group": "P2/m", "property": "magnetic ordering temperature, exchange couplings and magnons", "method": {"name": "r²SCAN linear response, with a classical Monte Carlo", "program": "The DFT code and UppASD 6.0.2", "known_error": "Our tests had too few crystals with such spins to give its error."}, "notes": ["These values belong to the calculated collinear order, which may well not be the real one, and another order would have others.", "The spins are turned slightly, with all the electrons free to relax, and the energy is mapped on E = −Σ J e·e over pairs of unit vectors, so a positive J favours parallel spins.", "The response is on a k-mesh of 250 points, with 92 empty bands and a smearing of 0.05 eV.", "The Curie–Weiss temperature is much rougher than an ordering temperature, and can have the wrong sign where couplings compete.", "With the same couplings, quantum spins S would have mean-field and Curie–Weiss temperatures (S + 1)/S times as large as these classical ones.", "An element's sites are numbered as they come in the structure.", "The remaining notes are on the crystal's structure and ground state.", "A partly filled 5f shell has several states in r²SCAN, and a calculation can end in one that is up to 0.1 eV per atom above the lowest, with another gap and another ranking of the magnetic orders. In our tests against measurement, r²SCAN bound U₂N₃ too strongly, by 0.12 to 0.15 eV per atom, though it had UN's formation energy right.", "r²SCAN puts the filled 5f levels of plutonium too high and the empty ones too low, so the real gap may be much wider than r²SCAN's.", "With spin–orbit coupling a gap in r²SCAN is usually too narrow, so it needn't be nearer the real one than the gap without.", "r²SCAN can choose the wrong magnetic order, or give one to a crystal that really has none."], "caution": "Some of these results are doubtful; see the notes after them.", "values": {"curie_temperature_K": null}, "structure": {"cell": {"a": 6.104, "b": 3.536, "c": 6.684, "beta": 108.08}, "sites": [["K", "1a", 0, 0, 0], ["K", "1e", 0.5, 0.5, 0], ["U", "1f", 0, 0.5, 0.5], ["Pu", "1g", 0.5, 0, 0.5], ["N", "2m", 0.204, 0, 0.6641], ["N", "2n", 0.2611, 0.5, 0.3409]], "relaxed_in": "r²SCAN", "starting_structure": "a calculated one from the Alexandria database"}, "ground_state": {"method": "r²SCAN", "program": "dft", "energy_above_hull_meV_per_atom": 0, "magnetic_order": "ferromagnetic", "kind_of_order_is_decided_in_this_method": false}, "notes_on_the_results": {"notes": ["Because of the f moments of Pu, none of the figures below is given as a value.", "In this calculation it is an insulator. Its spins are Pu 4.00 μB, with what they induce around them. The moments on U (0.12 μB) and N2 (0.11 μB) count as induced, and not as spins. Spin–orbit coupling is left out, and the functional describes the f moments of Pu badly, so what follows may be far from the truth.", "The chief couplings in meV, each with the first atom's number of such neighbours: Pu–Pu +19.6 (2 at 3.54 Å), +0.7 (2 at 6.10 Å), −0.02 (2 at 6.68 Å), +0.11 (4 at 7.05 Å).", "All of one atom's couplings add up to: Pu +40.9 meV. The model fades them out between 7 and 14 Å, and each sum is of the faded ones, though the chief couplings are given whole.", "Cooled in UppASD, the model ends in another collinear order, 0.12 meV per spin below this order. That gain is 0.6% of the cooled state's energy. In that state the Pu–Pu pairs at 6.68 Å that are parallel in this order have a mean cosine of −1.00, and the Pu–Pu pairs at 7.52 Å that are parallel in this order have a mean cosine of −1.00.", "In a classical Monte Carlo (UppASD) the cooled state orders at 37 K, against 159 K in mean field. That state isn't the collinear order that was calculated. In one direction its order has next to no stiffness, since its layers or chains are hardly coupled or since couplings cancel, and a lone layer or chain of such spins never quite orders. So the Monte Carlo's figure is only an estimate: the temperature at which the order spreads across the finite sample that was simulated, or across one of its layers. Whether and where the real crystal orders would depend on its anisotropy and on quantum fluctuations, which are left out. The Curie–Weiss temperature is +158 K for these classical spins.", "The remaining notes are on the crystal's structure and ground state.", "The ground state's moments on plutonium are the spins alone, without the orbital moments that spin–orbit coupling brings. The real moments on plutonium, and their order, may be quite different, or they may vanish.", "The magnetic order is undecided, since the states that were compared may fill their orbitals differently."]}, "run_times": {"this_property": ["r²SCAN single point (8 atoms, 120 k-points, spin-polarised, light settings): 49 s on 4 vCPUs (Intel Xeon).", "r²SCAN single point with exchange couplings (8 atoms, 250 k-points, spin-polarised): 11 min on 16 vCPUs (Intel Xeon).", "UppASD, classical Heisenberg Monte Carlo temperature scan with the model's ground state (1 spin and 43 couplings per cell, supercells of some thousands of spins): 21 s on 16 vCPUs (Intel Xeon).", "Together these used 3.0 vCPU-hours."]}}